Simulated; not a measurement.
{"formula": "Sr3Ag2As4", "space_group": "C2/m", "property": "Bader charges", "method": {"name": "r²SCAN+rVV10, with Bader's analysis of the density", "program": "our DFT code", "known_error": "In our tests on over 100 crystals, our DFT code's and VASP's mean charges of an element differed by 0.01 e in the median, and by about 0.3 e at most, in perchlorates, where our DFT code's match a calculation with all the electrons."}, "notes": ["Sites are numbered by element in the order of the structure's list, and are given only where an element's atoms differ by 0.05 e or more.", "A Bader charge is not an oxidation state: in a salt it's usually smaller, and in an alloy it also counts how the atoms share the space.", "Our own script averages the atoms' charges, and gives any maximum of the density on a bond between two like atoms of a non-metal or metalloid to those atoms.", "Electrons between the atoms, as in an electride, count as an atom's unless the density has a maximum there."], "values": {"mean_charges_e": {"Sr": 1.44, "Ag": -0.26, "As": -0.95}, "charges_of_unlike_sites_e": {"As1": -1.14, "As2": -0.75}, "mean_basin_volumes_Å3": {"Sr": 19.5, "Ag": 23.7, "As": 29.8}}, "structure": {"cell": {"a": 11.601, "b": 4.502, "c": 8.894, "beta": 104.32}, "sites": [["Sr", "2a", 0, 0, 0], ["Sr", "4i", 0.3531, 0, 0.3372], ["Ag", "4i", 0.3678, 0, 0.7229], ["As", "4i", 0.0752, 0, 0.3747], ["As", "4i", 0.2886, 0, 0.9659]], "relaxed_in": "r²SCAN+rVV10", "starting_structure": "a calculated one from the Alexandria database"}, "ground_state": {"method": "r²SCAN+rVV10", "program": "our DFT code", "energy_above_hull_meV_per_atom": 79, "magnetic_order": "none"}, "run_times": {"this_property": ["Our DFT code, r²SCAN+rVV10 single point with Bader charges (9 atoms, 450 k-points): 17 s on 16 vCPUs (AMD EPYC)."]}}